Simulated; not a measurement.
{"material": "AgNbO₃/BiGa₀.₂₅Sc₀.₇₅O₃ on SrTiO₃(001)", "family": "junctions of perovskite oxides", "design": {"substrate": "SrTiO3", "face": "001", "first": "AgNbO3", "second": "BiGa0.25Sc0.75O3"}, "junction": "AgNbO₃/BiGa₀.₂₅Sc₀.₇₅O₃ on SrTiO₃(001)", "structure": "perovskite", "substrate": "SrTiO₃", "face": "(001)", "method": {"program": "dft", "version": "0.2.0 for most permittivities and relaxations of superlattices", "settings": "PAW at 520 eV. Each layer is relaxed in r²SCAN as a strained bulk crystal. Its band edges are those of a dielectric-dependent hybrid, which is PBE0 with its share of exact exchange set once to the inverse of the layer's electronic permittivity in r²SCAN. r²SCAN adds the shifts from a finer k-mesh and from spin–orbit coupling. The potentials at the atoms of an r²SCAN superlattice line up the two layers, whose middles are held while the interfaces relax, and the barriers are the mean of its two interfaces'."}, "check_against_measurements": {"summary": "The barrier for holes was compared with five measured junctions (Schafranek et al., 2011; Treske et al., 2015; Baniecki et al., 2017; Kim et al., 2019; Hoffmann et al., 2026), which are too few for a verdict. Two of the five are photoemission values that their authors think 0.3 and 0.4 eV too small, and two more junctions were left out since laboratories disagree. Its mean error was 0.58 eV in a value, more than the measured values' mean size of 0.34 eV, and 0.43 eV in a change between two junctions, which beats predicting no change (0.73 eV) only through one of the five. Two barriers calculated as 1.1 eV were measured as 0.16 and 0.30 eV, and one calculated as −0.54 eV as 0.15 eV. HSE06, which hadn't been chosen beforehand, did better on the same five, with 0.37 eV in a value and 0.16 eV in a change. The barrier for electrons did worse than predicting no change, with a mean error of 1.2 eV on six junctions, whose values were derived from valence offsets and gaps, or from tunnelling fits that their authors call underestimates (Kim et al., 2017 and 2019; Cho et al., 2021). Alloys and the gaps are unchecked.", "properties": {"barrier for holes": {"bar": "missed, with too few cases, an error in a change of 0.43 eV, against a bar of 0.35 and 0.73 for predicting no change, and an error in a value of 0.58 eV, against a bar of 0.17", "least_change_taken_as_resolved": "0.75 eV"}}, "failed": {"barrier for electrons": "an error in a change of 0.83 eV, against a bar of 0.13 and 0.27 for predicting no change"}}, "warnings": "An alloy is one small ordered cell, the interfaces are undoped, and the atoms don't vibrate. Whether a layer could be grown, or would relax its strain, separate or take another structure, is untested. Each bulk layer keeps a centre of inversion, so a ferroelectric is calculated unpolarised. The superlattice's free planes can polarise. In five junctions with a titanate, barring their moves in the plane changed the r²SCAN line-up by up to 0.05 eV. Relaxed in the DFT code's r²SCAN, eleven alloys' lattice constants lay from 0.1% below to 0.8% above the interpolated ones, so an alloy's strains can be out by that much. Two B cations in equal amounts are in rock-salt order, whose gap may be far from a random alloy's. The layers share an AO plane at one interface and a BO₂ plane at the other, and the barriers are the mean of the two. Those planes leave no charge even where the cations' valences differ, so any electron gas is left out.", "definitions": "The barrier for electrons is the second layer's conduction edge less the first's, and that for holes is the first's valence edge less the second's. Of the four methods, the last is the result, and the only one that the check against measurements speaks of. The substrate only sets the lattice in the plane. Strain is positive under tension, against a lattice that in an alloy is interpolated linearly between calculated ones.", "barriers_from_the_first_layer_into_the_second_eV": {"r²SCAN": {"electrons": 1.913, "holes": -0.052}, "HSE06": {"electrons": 1.901, "holes": -0.404}, "dielectric-dependent hybrid": {"electrons": 1.923, "holes": -0.107}, "that hybrid with spin–orbit coupling": {"electrons": 1.349, "holes": -0.017}}, "calculated_alignment": "between straddling and staggered, as one barrier is under 0.1 eV", "layers": [{"material": "AgNbO₃", "is_an_ordered_model_of_an_alloy": false, "strains_along_the_cell_vectors_in_the_plane_percent": [-0.56, -0.56], "principal_strains_in_the_plane_percent": [-0.56, -0.56], "strain_along_the_growth_percent": 0.52, "mean_bonds_A": {"Nb–O": 1.991}, "mean_B_O_B_angles_degrees": {"in the plane": 158.2, "across the plane": 163.7}, "electronic_permittivity_r2scan": 7.23, "share_of_exact_exchange": 0.138, "orbitals_of_the_edges_r2scan": {"valence": {"O 2p": 0.424, "Ag 4d": 0.575}, "conduction": {"Nb 4d": 0.999}}, "gap_eV": {"r²SCAN": 1.462, "HSE06": 2.469, "dielectric-dependent hybrid": 2.24, "that hybrid with spin–orbit coupling": 2.178}, "structure_before_relaxing_A": {"symbols": ["O", "O", "O", "O", "O", "O", "O", "O", "O", "O", "O", "O", "Nb", "Nb", "Nb", "Nb", "Ag", "Ag", "Ag", "Ag"], "cell": [[5.524, 0.0, 0.0], [0.0, 5.524, 0.0], [0.0, 0.0, 7.882423]], "positions": [[1.2429, 1.5191, -0.197059], [4.0049, 1.2429, 0.197059], [1.5191, 4.2811, -0.197059], [4.2811, 4.0049, 0.197059], [0.276202, 0.0, 1.970606], [2.485798, 2.762, 1.970606], [1.2429, 1.5191, 4.138271], [4.0049, 1.2429, 3.744152], [1.5191, 4.2811, 4.138271], [4.2811, 4.0049, 3.744152], [-0.276202, 0.0, 5.911817], [3.038202, 2.762, 5.911817], [0.0, 0.0, 0.0], [2.762, 2.762, 0.0], [0.0, 0.0, 3.941211], [2.762, 2.762, 3.941211], [2.762, 0.0, 1.970606], [0.0, 2.762, 1.970606], [2.762, 0.0, 5.911817], [0.0, 2.762, 5.911817]]}, "structure_after_relaxing_A": {"symbols": ["O", "O", "O", "O", "O", "O", "O", "O", "O", "O", "O", "O", "Nb", "Nb", "Nb", "Nb", "Ag", "Ag", "Ag", "Ag"], "cell": [[5.524, 0.0, 0.0], [0.0, 5.524, 0.0], [0.0, 0.0, 7.897162]], "positions": [[1.153519, 1.605676, 7.697595], [3.915519, 1.156324, 0.199567], [1.608481, 4.367676, 7.697595], [4.370481, 3.918324, 0.199567], [0.277247, 0.056653, 1.974291], [2.484753, 2.818653, 1.974291], [1.153519, 1.605676, 4.148148], [3.915519, 1.156324, 3.749014], [1.608481, 4.367676, 4.148148], [4.370481, 3.918324, 3.749014], [5.246753, -0.056653, 5.922872], [3.039247, 2.705347, 5.922872], [0.0, 0.0, -0.0], [2.762, 2.762, -0.0], [0.0, 0.0, 3.948581], [2.762, 2.762, 3.948581], [2.760352, -0.04939, 1.974291], [0.001648, 2.71261, 1.974291], [2.763648, 0.04939, 5.922872], [-0.001648, 2.81139, 5.922872]]}}, {"material": "BiGa₀.₂₅Sc₀.₇₅O₃", "is_an_ordered_model_of_an_alloy": true, "strains_along_the_cell_vectors_in_the_plane_percent": [-2.13, -2.13], "principal_strains_in_the_plane_percent": [-2.13, -2.13], "strain_along_the_growth_percent": 2.04, "mean_bonds_A": {"Ga–O": 2.008, "Sc–O": 2.094}, "mean_B_O_B_angles_degrees": {"in the plane": 144.9, "across the plane": 147.7}, "electronic_permittivity_r2scan": 6.11, "share_of_exact_exchange": 0.164, "orbitals_of_the_edges_r2scan": {"valence": {"O 2p": 0.77, "Sc 3d": 0.017, "Bi 6s": 0.19, "Bi 6p": 0.013}, "conduction": {"O 2s": 0.139, "O 2p": 0.135, "Sc 4s": 0.009, "Sc 3d": 0.171, "Bi 6p": 0.54}}, "gap_eV": {"r²SCAN": 3.324, "HSE06": 3.966, "dielectric-dependent hybrid": 4.057, "that hybrid with spin–orbit coupling": 3.51}, "structure_before_relaxing_A": {"symbols": ["O", "O", "O", "O", "O", "O", "O", "O", "O", "O", "O", "O", "Ga", "Sc", "Sc", "Sc", "Bi", "Bi", "Bi", "Bi"], "cell": [[5.524, 0.0, 0.0], [0.0, 5.524, 0.0], [0.0, 0.0, 8.08559]], "positions": [[1.2429, 1.5191, -0.202135], [4.0049, 1.2429, 0.202135], [1.5191, 4.2811, -0.202135], [4.2811, 4.0049, 0.202135], [0.276206, 0.0, 2.021398], [2.485794, 2.762, 2.021398], [1.2429, 1.5191, 4.24493], [4.0049, 1.2429, 3.84066], [1.5191, 4.2811, 4.24493], [4.2811, 4.0049, 3.84066], [-0.276206, 0.0, 6.064193], [3.038206, 2.762, 6.064193], [0.0, 0.0, 0.0], [2.762, 2.762, 0.0], [0.0, 0.0, 4.042795], [2.762, 2.762, 4.042795], [2.762, 0.0, 2.021398], [0.0, 2.762, 2.021398], [2.762, 0.0, 6.064193], [0.0, 2.762, 6.064193]]}, "structure_after_relaxing_A": {"symbols": ["O", "O", "O", "O", "O", "O", "O", "O", "O", "O", "O", "O", "Ga", "Sc", "Sc", "Sc", "Bi", "Bi", "Bi", "Bi"], "cell": [[5.524, 0.0, 0.0], [0.0, 5.524, 0.0], [0.015083, -0.011882, 8.144444]], "positions": [[1.04146, 1.614356, 7.75788], [3.902614, 1.073637, 0.427309], [1.636469, 4.43848, 7.717134], [4.497622, 3.897762, 0.386564], [0.580744, 0.143884, 1.982026], [2.195424, 2.888079, 2.023633], [1.040549, 1.706657, 4.520689], [3.795024, 1.032477, 3.634312], [1.744059, 4.47964, 4.510131], [4.498533, 3.805461, 3.623754], [4.958338, -0.155766, 6.162417], [3.343659, 2.624039, 6.120811], [-0.0, -0.0, -0.0], [2.762, 2.762, -0.0], [0.007541, -0.005941, 4.072222], [2.769541, 2.756059, 4.072222], [2.830454, -0.197383, 2.014997], [-0.035428, 2.542892, 1.984485], [2.708628, 0.185501, 6.129446], [0.05051, 2.969226, 6.159959]]}}], "superlattice": {"thicknesses_A": {"AgNbO₃": 21.7, "BiGa₀.₂₅Sc₀.₇₅O₃": 26.5}, "atoms_held": [1, 3, 6, 8, 11, 14, 17, 20, 23, 26, 29, 31, 34, 36, 39, 42, 45, 48, 51, 53, 56, 59, 63, 66, 70, 73, 76, 79, 82, 85, 89, 92, 95, 98, 102, 105, 108, 111, 115, 118], "structure_before_relaxing_A": {"symbols": ["O", "O", "O", "O", "O", "O", "O", "O", "O", "O", "O", "O", "O", "O", "O", "O", "O", "O", "O", "O", "O", "O", "O", "O", "O", "O", "O", "O", "O", "O", "O", "O", "O", "Nb", "Nb", "Nb", "Nb", "Nb", "Nb", "Nb", "Nb", "Nb", "Nb", "Nb", "Ag", "Ag", "Ag", "Ag", "Ag", "Ag", "Ag", "Ag", "Ag", "Ag", "Ag", "O", "O", "O", "O", "O", "O", "O", "O", "O", "O", "O", "O", "O", "O", "O", "O", "O", "O", "O", "O", "O", "O", "O", "O", "O", "O", "O", "O", "O", "O", "O", "O", "O", "O", "O", "O", "O", "O", "O", "Ga", "Ga", "Ga", "Sc", "Sc", "Sc", "Sc", "Sc", "Sc", "Sc", "Sc", "Sc", "Sc", "Bi", "Bi", "Bi", "Bi", "Bi", "Bi", "Bi", "Bi", "Bi", "Bi", "Bi", "Bi", "Bi"], "cell": [[5.524, 0.0, 0.0], [0.0, 5.524, 0.0], [0.04902, -0.038616, 48.186638]], "positions": [[1.202539, 1.567059, 47.987071], [1.153519, 1.605676, 7.697595], [1.153519, 1.605676, 15.594757], [3.915519, 1.156324, 8.096729], [3.915519, 1.156324, 15.993891], [1.657501, 4.32906, 47.987071], [1.608481, 4.367676, 7.697595], [1.608481, 4.367676, 15.594757], [4.370481, 3.918324, 8.096729], [4.370481, 3.918324, 15.993891], [0.277247, 0.056653, 1.974291], [0.277247, 0.056653, 9.871453], [0.277247, 0.056653, 17.768615], [2.484753, 2.818653, 1.974291], [2.484753, 2.818653, 9.871453], [2.484753, 2.818653, 17.768615], [1.153519, 1.605676, 4.148148], [1.153519, 1.605676, 12.04531], [1.153519, 1.605676, 19.942472], [3.915519, 1.156324, 3.749014], [3.915519, 1.156324, 11.646176], [3.915519, 1.156324, 19.543338], [1.608481, 4.367676, 4.148148], [1.608481, 4.367676, 12.04531], [1.608481, 4.367676, 19.942472], [4.370481, 3.918324, 3.749014], [4.370481, 3.918324, 11.646176], [4.370481, 3.918324, 19.543338], [5.246753, 5.467347, 5.922872], [5.246753, 5.467347, 13.820034], [3.039247, 2.705347, 5.922872], [3.039247, 2.705347, 13.820034], [3.039247, 2.705347, 21.717196], [0.0, 0.0, -0.0], [5.524, 0.0, 7.897162], [5.524, 0.0, 15.794324], [2.762, 2.762, 7.897162], [2.762, 2.762, 15.794324], [5.524, 0.0, 3.948581], [5.524, 0.0, 11.845743], [5.524, 0.0, 19.742905], [2.762, 2.762, 3.948581], [2.762, 2.762, 11.845743], [2.762, 2.762, 19.742905], [2.760352, 5.47461, 1.974291], [2.760352, 5.47461, 9.871453], [2.760352, 5.47461, 17.768615], [5.525648, 2.71261, 1.974291], [5.525648, 2.71261, 9.871453], [5.525648, 2.71261, 17.768615], [2.763648, 0.04939, 5.922872], [2.763648, 0.04939, 13.820034], [5.522352, 2.81139, 5.922872], [5.522352, 2.81139, 13.820034], [5.522352, 2.81139, 21.717196], [1.030148, 1.623268, 23.366743], [1.045231, 1.611386, 31.511187], [1.060314, 1.599504, 39.655631], [3.906385, 1.070667, 24.180616], [3.921468, 1.058785, 32.32506], [3.936551, 1.046903, 40.469504], [3.902614, 1.073637, 0.427309], [1.625157, 4.447392, 23.325997], [1.64024, 4.43551, 31.470441], [1.655323, 4.423628, 39.614885], [4.501393, 3.894792, 24.139871], [4.516476, 3.88291, 32.284315], [4.531559, 3.871028, 40.428759], [4.497622, 3.897762, 0.386564], [0.584515, 0.140914, 25.735333], [0.599598, 0.129032, 33.879777], [0.614681, 0.11715, 42.024221], [2.199195, 2.885109, 25.77694], [2.214278, 2.873227, 33.921384], [2.229361, 2.861345, 42.065828], [1.04432, 1.703687, 28.273996], [1.059403, 1.691805, 36.41844], [1.074486, 1.679923, 44.562884], [3.798795, 1.029507, 27.387619], [3.813878, 1.017625, 35.532063], [3.828961, 1.005743, 43.676507], [1.74783, 4.47667, 28.263438], [1.762913, 4.464788, 36.407882], [1.777996, 4.452906, 44.552326], [4.502304, 3.802491, 27.377061], [4.517387, 3.790609, 35.521505], [4.53247, 3.778727, 43.665949], [4.947026, 5.377146, 21.77128], [4.962109, 5.365264, 29.915724], [4.977192, 5.353382, 38.060168], [4.992275, 5.3415, 46.204612], [3.34743, 2.621069, 29.874118], [3.362513, 2.609187, 38.018562], [3.377596, 2.597305, 46.163006], [5.527771, -0.00297, 23.753307], [5.542854, -0.014852, 31.897751], [5.557937, -0.026734, 40.042195], [2.765771, 2.75903, 23.753307], [2.780854, 2.747148, 31.897751], [2.795937, 2.735266, 40.042195], [2.762, 2.762, 0.0], [5.535312, -0.008911, 27.825529], [5.550395, -0.020793, 35.969973], [5.565478, -0.032675, 44.114417], [2.773312, 2.753089, 27.825529], [2.788395, 2.741207, 35.969973], [2.803478, 2.729325, 44.114417], [2.834225, 5.323647, 25.768304], [2.849308, 5.311765, 33.912748], [2.864391, 5.299883, 42.057192], [5.492343, 2.539922, 25.737792], [5.507426, 2.52804, 33.882236], [5.522509, 2.516158, 42.02668], [2.697316, 0.194413, 21.738309], [2.712399, 0.182531, 29.882753], [2.727482, 0.170649, 38.027197], [2.742565, 0.158767, 46.171641], [0.054281, 2.966256, 29.913266], [0.069364, 2.954374, 38.05771], [0.084447, 2.942492, 46.202154]]}, "structure_after_relaxing_A": {"symbols": ["O", "O", "O", "O", "O", "O", "O", "O", "O", "O", "O", "O", "O", "O", "O", "O", "O", "O", "O", "O", "O", "O", "O", "O", "O", "O", "O", "O", "O", "O", "O", "O", "O", "Nb", "Nb", "Nb", "Nb", "Nb", "Nb", "Nb", "Nb", "Nb", "Nb", "Nb", "Ag", "Ag", "Ag", "Ag", "Ag", "Ag", "Ag", "Ag", "Ag", "Ag", "Ag", "O", "O", "O", "O", "O", "O", "O", "O", "O", "O", "O", "O", "O", "O", "O", "O", "O", "O", "O", "O", "O", "O", "O", "O", "O", "O", "O", "O", "O", "O", "O", "O", "O", "O", "O", "O", "O", "O", "O", "Ga", "Ga", "Ga", "Sc", "Sc", "Sc", "Sc", "Sc", "Sc", "Sc", "Sc", "Sc", "Sc", "Bi", "Bi", "Bi", "Bi", "Bi", "Bi", "Bi", "Bi", "Bi", "Bi", "Bi", "Bi", "Bi"], "cell": [[5.524, 0.0, 0.0], [0.0, 5.524, 0.0], [0.04902, -0.038616, 48.186638]], "positions": [[1.139281, 1.4714, 47.686036], [1.153519, 1.605676, 7.697595], [1.147353, 1.5932, 15.557068], [3.915519, 1.156324, 8.096729], [3.905988, 1.148239, 15.991056], [1.617325, 4.336618, 47.660196], [1.608481, 4.367676, 7.697595], [1.621632, 4.38179, 15.614835], [4.370481, 3.918324, 8.096729], [4.370416, 3.883502, 16.016297], [0.380707, 0.094373, 1.968902], [0.277247, 0.056653, 9.871453], [0.277334, 0.08858, 17.772413], [2.404167, 2.906868, 2.050759], [2.484753, 2.818653, 9.871453], [2.4324, 2.730648, 17.763558], [1.15133, 1.604319, 4.200984], [1.153519, 1.605676, 12.04531], [1.190638, 1.509443, 20.081308], [3.945298, 1.166536, 3.695438], [3.915519, 1.156324, 11.646176], [3.874777, 1.089205, 19.563312], [1.634619, 4.396075, 4.210351], [1.608481, 4.367676, 12.04531], [1.589164, 4.319541, 19.962696], [4.403141, 3.92906, 3.729061], [4.370481, 3.918324, 11.646176], [4.366653, 3.886864, 19.440504], [5.210651, 5.47631, 5.927014], [5.246753, 5.467347, 13.820034], [3.055887, 2.716259, 5.93452], [3.039247, 2.705347, 13.820034], [3.139789, 2.665553, 21.650622], [-0.037605, -0.001791, 0.112504], [5.524, 0.0, 7.897162], [5.37376, -0.034695, 15.847285], [2.762, 2.762, 7.897162], [2.612102, 2.774763, 15.746494], [5.56871, -0.142796, 4.0177], [5.524, 0.0, 11.845743], [5.46336, 0.095095, 19.806465], [2.740562, 2.612373, 3.919734], [2.762, 2.762, 11.845743], [2.781769, 2.894197, 19.689278], [2.807538, 5.368097, 1.95932], [2.760352, 5.47461, 9.871453], [2.671887, 5.53326, 17.758234], [5.503046, 2.638301, 1.948986], [5.525648, 2.71261, 9.871453], [5.518495, 2.670305, 17.770508], [2.779898, 0.035517, 5.949346], [2.763648, 0.04939, 13.820034], [5.482585, 2.76536, 5.939135], [5.522352, 2.81139, 13.820034], [5.523234, 2.899546, 21.883571], [1.190107, 1.522927, 23.308727], [1.045231, 1.611386, 31.511187], [1.058449, 1.594182, 39.641172], [3.885625, 1.028825, 23.920311], [3.921468, 1.058785, 32.32506], [3.927854, 1.036435, 40.450827], [3.841577, 0.96148, 0.171187], [1.707118, 4.525527, 23.538454], [1.64024, 4.43551, 31.470441], [1.653136, 4.417365, 39.600568], [4.463108, 3.951813, 24.242527], [4.516476, 3.88291, 32.284315], [4.531213, 3.860342, 40.413923], [4.561393, 3.787171, 0.14301], [0.547788, 0.156938, 25.747646], [0.599598, 0.129032, 33.879777], [0.60476, 0.101244, 41.982982], [2.208568, 2.949918, 25.77893], [2.214278, 2.873227, 33.921384], [2.230288, 2.847112, 42.03844], [1.055879, 1.729067, 28.258089], [1.059403, 1.691805, 36.41844], [1.097876, 1.642978, 44.510075], [3.827012, 1.065596, 27.38169], [3.813878, 1.017625, 35.532063], [3.825057, 0.983788, 43.653307], [1.771385, 4.503343, 28.243973], [1.762913, 4.464788, 36.407882], [1.780465, 4.44364, 44.470017], [4.547654, 3.794357, 27.397204], [4.517387, 3.790609, 35.521505], [4.560541, 3.735175, 43.679203], [5.155132, 5.327413, 21.710716], [4.965924, 5.367844, 29.914166], [4.977192, 5.353382, 38.060168], [5.019672, 5.305643, 46.131919], [3.350166, 2.642257, 29.877443], [3.362513, 2.609187, 38.018562], [3.347273, 2.557203, 46.123131], [5.553732, -0.020381, 23.755946], [5.542854, -0.014852, 31.897751], [5.550601, -0.032144, 40.022624], [2.77724, 2.82531, 23.702851], [2.780854, 2.747148, 31.897751], [2.795901, 2.728907, 40.027742], [2.75799, 2.775238, 0.040499], [5.529858, 0.023154, 27.822643], [5.550395, -0.020793, 35.969973], [5.575299, -0.042004, 44.059331], [2.791797, 2.757991, 27.837142], [2.788395, 2.741207, 35.969973], [2.791998, 2.72061, 44.082737], [2.776863, 5.300784, 25.704308], [2.849308, 5.311765, 33.912748], [2.846415, 5.290596, 42.037511], [5.498499, 2.5968, 25.789406], [5.507426, 2.52804, 33.882236], [5.523115, 2.50614, 42.004661], [2.673265, 0.346034, 21.995817], [2.713709, 0.183678, 29.879849], [2.727482, 0.170649, 38.027197], [2.742415, 0.193148, 46.105525], [0.057358, 2.980976, 29.916064], [0.069364, 2.954374, 38.05771], [0.030874, 2.971101, 46.125751]]}}, "run_times": ["r²SCAN relaxation of a strained layer in the DFT code, 4 runs (20 atoms): 22 to 71 s each on 16 vCPUs (AMD EPYC).", "r²SCAN bands and permittivity of a strained layer in the DFT code, 2 runs (20 atoms): 57 to 126 s each on 16 vCPUs (AMD EPYC).", "r²SCAN, HSE06, dielectric-dependent hybrid and spin–orbit levels of a strained layer in the DFT code, 2 runs (20 atoms): 160 to 504 s each on 16 vCPUs (Intel Xeon).", "r²SCAN relaxation of the superlattice (120 atoms): 628 s on 16 vCPUs (Intel Xeon)."]}